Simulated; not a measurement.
{"formula": "Ba2CuO2Se", "space_group": "P4/mmm", "property": "lattice thermal conductivity", "of": {"temperature_K": 600}, "method": {"name": "the phonons' Boltzmann equation with three-phonon, four-phonon and isotope scattering but none by electrons or spins, and wave-like tunnelling between branches, on forces from r²SCAN", "program": "The DFT code, phono3py 4.13 and FourPhonon 1.3, with our own scripts for the force constants", "known_error": "In our test on six metals, against the lattice's part in published calculations that have the electrons' scattering, three came within 15% and three were about 2 to 4 times too high, and four carbides and nitrides that we checked for their high values were 4 to 9 times too high."}, "notes": ["The crystal is taken as perfectly ordered, and any mixing of its elements on one kind of site, as in a solid solution, would usually lower the conductivity, and greatly if their masses differ widely.", "The conductivity is a mean over directions, for the perfect lattice as it is at 0 K, whether or not that survives to this temperature.", "The force constants were fitted to the forces in 54 randomly displaced supercells, without the long-range forces of Born charges, which need a gap.", "The forces are those of the antiferromagnetic state that was calculated, at 0 K. Heat that the spins carry is left out, and so is their scattering of phonons. That scattering would lower the lattice's part, above all where the spins are disordered.", "In r²SCAN the crystal has no gap, or one of under 0.1 eV. Heat that electrons carry, which is most of a good metal's, is left out, and so is their scattering of phonons. In our test, InAs, InSb and black phosphorus, whose calculated gaps are under 0.1 eV, came within 13% of their measured conductivities. Cu, TiC and θ-TaN came within 15% of the lattice's part in published calculations that have that scattering, but W was 4 times as high. Al was about 2 to 3.5 times as high as published even without it. TiN, HfN, TaC and NbC, which were checked for their high values, were 4 to 9 times as high as published lattice parts.", "The strongest bonds set the cubic forces' share, which says little of a loosely held atom.", "The carriers' medians are weighted by the heat that each mode carries, and that of the free path needn't be the product of the other two. These medians follow whichever modes still carry the heat, so more scattering can raise them.", "Branches are counted from the lowest at each wavevector.", "The phonons' mesh has 2,025 wavevectors, and a listed mode's share of the heat is that of all its equivalent wavevectors together. The modes nearest Γ also stand for the longer waves that the mesh misses, so their shares, and those of the lowest frequencies, depend on the mesh.", "Tunnelling between branches is in the conductivity, and is left out of the shares of the heat and of the medians.", "The heat capacity and the diffusivity too are the vibrations' alone.", "The supercells' electrons are smeared by 0.2 eV, which weakens any anomaly that comes from the Fermi surface.", "Wavevectors q are in the reciprocal axes of the conventional cell.", "The remaining notes are on the crystal's structure and ground state.", "r²SCAN binds monovalent Cu in oxides too weakly against divalent Cu and the metal, by about 0.1 eV for each Cu atom in our test against measurement. So it makes Cu₂O unstable against CuO and Cu, though the real one is stable.", "Without a U, r²SCAN can turn an insulating oxide or halide with moments into a metal."], "caution": "Some of these results are doubtful; see the notes after them.", "values": {"conductivity_W_per_m_K": 1.9, "conductivity_by_axis_W_per_m_K": {"a": 2.3, "b": 2.3, "c": 1.2}, "isotopically_pure_conductivity_W_per_m_K": 1.9, "conductivity_in_100_nm_grains_W_per_m_K": 1.7, "conductivity_by_axis_within_one_100_nm_grain_W_per_m_K": {"a": 2.1, "b": 2.1, "c": 0.92}, "frequency_below_which_heat_is_carried_in_100_nm_grains_cm-1": {"50%": 77, "90%": 248}, "percent_of_heat_by_the_lowest_three_branches_in_100_nm_grains": 57, "lattice_thermal_diffusivity_mm2_per_s": 0.96, "isochoric_heat_capacity_MJ_per_m3_K": 2.01, "heat_carriers": {"median_free_path_nm": 6.6, "median_speed_km_per_s": 2.2, "median_lifetime_ps": 3.1, "percent_of_heat_capacity_that_carries_half_the_heat": 3.5}, "frequency_below_which_heat_is_carried_cm-1": {"50%": 70, "90%": 207}, "percent_of_heat_by_frequency_cm-1": {"0 to 50": 32, "50 to 100": 41, "100 to 150": 11, "150 to 200": 5, "200 to 250": 2, "250 to 300": 4, "over 300": 5}, "percent_of_heat_by_branch": {"1": 22, "2": 20, "3": 20, "4": 6, "5": 8, "6": 2, "7 to 18": 22}, "modes_that_carry_the_most_heat": [{"branch": 3, "at": "q = (0, 0, 1/9)", "equivalent_wavevectors": 2, "frequency_cm-1": 20, "speed_km_per_s": 3.9, "lifetime_ps": 76, "percent_of_heat": 3.6}, {"branch": 2, "at": "q = (1/15, 0, 0)", "equivalent_wavevectors": 4, "frequency_cm-1": 17, "speed_km_per_s": 2.9, "lifetime_ps": 37, "percent_of_heat": 2.4}, {"branch": 3, "at": "q = (1/15, 0, 0)", "equivalent_wavevectors": 4, "frequency_cm-1": 26, "speed_km_per_s": 4.6, "lifetime_ps": 13, "percent_of_heat": 2.0}, {"branch": 1, "at": "q = (1/15, 0, 1/9)", "equivalent_wavevectors": 8, "frequency_cm-1": 18, "speed_km_per_s": 2.4, "lifetime_ps": 27, "percent_of_heat": 1.9}, {"branch": 2, "at": "q = (1/15, 0, 1/9)", "equivalent_wavevectors": 8, "frequency_cm-1": 20, "speed_km_per_s": 2.7, "lifetime_ps": 17, "percent_of_heat": 1.5}, {"branch": 3, "at": "q = (1/15, 0, 1/9)", "equivalent_wavevectors": 8, "frequency_cm-1": 31, "speed_km_per_s": 4.2, "lifetime_ps": 6.1, "percent_of_heat": 1.2}, {"branch": 3, "at": "q = (1/15, 1/15, 1/9)", "equivalent_wavevectors": 8, "frequency_cm-1": 42, "speed_km_per_s": 4.4, "lifetime_ps": 6.0, "percent_of_heat": 1.2}, {"branch": 3, "at": "q = (2/15, 1/15, 1/9)", "equivalent_wavevectors": 16, "frequency_cm-1": 60, "speed_km_per_s": 4.1, "lifetime_ps": 3.6, "percent_of_heat": 1.1}], "heat_capacity_weighted_anharmonic_linewidth_percent_of_frequency": 6.8, "cubic_forces_at_classical_thermal_displacements_percent_of_harmonic": 26, "four_phonon_percent_of_heat_carrying_phonons_scattering": 14, "tunnelling_percent_of_conductivity": 7}, "structure": {"cell": {"a": 4.022, "c": 7.464}, "sites": [["Ba", "2g", 0, 0, 0.2479], ["Cu", "1c", 0.5, 0.5, 0], ["O", "2f", 0, 0.5, 0], ["Se", "1d", 0.5, 0.5, 0.5]], "relaxed_in": "r²SCAN", "starting_structure": "a calculated one from the Materials Project"}, "ground_state": {"method": "r²SCAN", "program": "dft", "energy_above_hull_meV_per_atom": 18, "magnetic_order": "antiferromagnetic"}, "notes_on_the_results": {"notes": ["The conductivity would be 17% higher without four-phonon scattering, and 1% lower in the relaxation-time approximation.", "Our own correction for the longest sound waves, which phono3py's mesh samples poorly, gives 7% of the conductivity.", "The grains' walls are taken to scatter every phonon. The conductivity in grains includes 0.14 W/(m K) of tunnelling, which was calculated again with the walls' scattering added to the modes' widths. The values by axis within one grain include tunnelling.", "Tunnelling isn't calculated again for the mean values without four-phonon scattering and with one isotope of each element, but is held at 0.14 W/(m K).", "By the fitted force constants, the lowest optical mode at Γ is 82 cm⁻¹, moving the atoms mostly perpendicular to c, with 100% of its kinetic energy on Ba; and the lowest mode of the waves that double the cell, at Z, is 42 cm⁻¹, moving the atoms mostly perpendicular to c, with 72% of its kinetic energy on Ba and 19% on Cu. A mode can be low because its atoms are heavy, so these shares needn't show which atom is held most loosely.", "At 600 K its phonons are strongly damped. Heat then also shifts their frequencies, which is left out, and can change the value by a third or more.", "A separate calculation of its harmonic spectrum, by frozen waves, found no imaginary mode at its own wavevectors.", "The remaining notes are on the crystal's structure and ground state.", "Only some starts reach its moments, and DFT often gives such a metal moments that the real one lacks, so this one's may not be real."]}, "run_times": {"this_property": ["Drawing of randomly displaced supercells: 1 s on 4 vCPUs (AMD EPYC).", "r²SCAN single point, 58 runs (spin-polarised): from 31 s (36 atoms, 3×3×3 k-mesh) to 3.7 min (60 atoms, 48 k-points) on 16 vCPUs, summing to 75 min.", "phono3py and FourPhonon, phonon Boltzmann transport with three-phonon scattering and randomly sampled four-phonon processes, after a fit of force constants to given forces (6 atoms, 2,025 three-phonon q-points): 3.3 min on 16 vCPUs (Intel Xeon).", "Together these used 21 vCPU-hours."]}}